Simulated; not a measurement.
{"formula": "Se2S", "space_group": "C2", "property": "piezoelectric response", "method": {"name": "r²SCAN+rVV10, from the Berry phases and stresses of strained cells, the Born charges and the vibrations at Γ, at 0 K, with the response to a field in r²SCAN", "program": "dft", "known_error": "In our tests of r²SCAN on three crystals like wurtzite, d₃₃ was 2 to 20% from the measured one, and a soft crystal's coefficients, or those whose electrons' and atoms' parts largely cancel, can be much further off."}, "notes": ["The coefficients are the independent ones of one domain, in Voigt's notation, with x along a and y in the plane of a and b. e is for a held strain, and d for a free crystal. Both change sign in the inverted crystal.", "The remaining notes are on the crystal's structure and ground state.", "The gap in r²SCAN+rVV10 is typically 20 to 30% too narrow, by our tests."], "caution": "Some of these results are doubtful; see the notes after them.", "values": {"largest_longitudinal_e_C_per_m2": 0.55, "largest_longitudinal_d_pC_per_N": 67.9, "largest_shear_d_pC_per_N": 145, "size_of_hydrostatic_d_pC_per_N": 15.4, "largest_longitudinal_g_mV_m_per_N": 575, "largest_thickness_coupling_k2_percent": 18.9, "largest_shear_thickness_coupling_k2_percent": 45.2, "largest_clamped_film_e31f_C_per_m2": 0.64, "largest_harvesting_figure_GPa": 5.0, "e_C_per_m2": {"e14": 0.09, "e16": 0.48, "e21": 0.48, "e22": -0.04, "e23": 0.09, "e25": 0.02, "e34": 0.15, "e36": 0.03}, "d_pC_per_N": {"d14": -43.6, "d16": 141, "d21": 49.5, "d22": -31.1, "d23": -3.0, "d25": 35.9, "d34": 11.0, "d36": -6.1}, "elastic_constants_GPa": {"C11": 22.4, "C12": 6.9, "C13": 18.7, "C22": 19.0, "C23": 18.2, "C33": 96.7, "C44": 16.4, "C55": 20.6, "C66": 5.2, "C15": -9.9, "C25": 7.4, "C35": 0.6, "C46": 5.7}}, "structure": {"cell": {"a": 7.286, "b": 4.447, "c": 4.825, "beta": 90.69}, "sites": [["Se", "4c", 0.1148, 0, 0.3256], ["S", "2a", 0, 0.3068, 0]], "relaxed_in": "r²SCAN+rVV10", "starting_structure": "a calculated one from the Alexandria database"}, "ground_state": {"method": "r²SCAN+rVV10", "program": "dft", "energy_above_hull_meV_per_atom": 35, "magnetic_order": "none"}, "notes_on_the_results": {"notes": ["Those differ slightly, which adds to the error of any difference between the runs, and can by itself fail a check.", "The longitudinal e is largest in size along (x, y, z) = (0.82, 0.57, 0.10), at +0.55 C/m². Of that, +0.31 comes from the electrons with the atoms held, and +0.24 from the atoms' shifts.", "A plate's most nearly longitudinal thickness vibration has a coupling k² of up to 18.9%, with the plate's normal along (x, y, z) = (0.80, 0.60, 0.00). Along it, the static permittivity with the cell held is 7.4, and the stiffness against stretching is 20 GPa. A shear thickness vibration's k² is up to 45.2%, with the normal along (x, y, z) = (−0.97, 0.00, 0.25). Its motion is along (x, y, z) = (0.00, 1.00, 0.00), with an e of 0.43 C/m² in size and a stiffness at zero field of 3.1 GPa. The static permittivity along that normal is 8.1.", "In a film that its substrate holds in the plane, the transverse coefficient e₃₁,f, which is the charge on its faces for a stretch in the plane, is up to 0.64 C/m² in size, with the film's normal along (x, y, z) = (0.70, 0.70, 0.11). With that normal, e₃₁,f is −0.64 C/m² for a stretch along (x, y, z) = (−0.52, 0.41, 0.75), against −0.22 for one across that. Of the −0.64, −0.48 comes from the electrons with the atoms held, and −0.16 from the atoms' shifts, to which the vibration at 189 cm⁻¹ (72% S and 28% Se, by kinetic energy) gives −0.10. The harvesting figure e₃₁,f²/ε is up to 5.0 GPa, with the normal along (x, y, z) = (0.73, 0.68, 0.08), where the film's relative permittivity is 9.4.", "In size, the largest longitudinal d is 67.9 pC/N, along (x, y, z) = (0.85, 0.53, 0.00). The largest voltage coefficient g of a plate with electrodes on its faces, which is d over the free crystal's permittivity, both along its normal, is 575 mV m/N, along (x, y, z) = (0.81, 0.58, 0.00). The largest shear coefficient of any cut is 145 pC/N in size, with the field along (x, y, z) = (−0.98, 0.00, 0.18), and the shear in a plane that contains the field. The hydrostatic coefficient, which is the polarisation that an equal pressure on all sides gives, is 15.4 pC/N in size. The least principal strain coefficient for a field along the polar axis is too unsure to count as a result, since a small error in the forces would change it by more than a quarter. The smaller entries of d are as uncertain, though the largest is firm.", "Those oversensitive figures came out as follows: the least principal strain coefficient −31.1 pC/N.", "The remaining notes are on the crystal's structure and ground state.", "The crystal's relaxation began in space group P1 with 3 atoms in the primitive cell, and ended within 0.03 Å of the higher symmetry of space group C2."]}, "run_times": {"this_property": ["r²SCAN+rVV10 finite-difference Γ-point phonons with their ground state (3 atoms, 210 k-points): 1.7 min on 16 vCPUs (AMD EPYC).", "r²SCAN DFPT permittivity and Born charges with their ground state (3 atoms, 210 k-points, 480-point k-mesh for the field's response in a reduced basis, 1,440-point k-mesh for the sum of the electric susceptibility): 84 s on 16 vCPUs (AMD EPYC).", "r²SCAN+rVV10 single point with Berry-phase polarisation (3 atoms, 448 k-points): 35 s on 4 vCPUs (Intel Xeon).", "r²SCAN+rVV10 single point with Berry-phase polarisation, 12 runs (3 atoms, 448 k-points): 17 to 32 s each on 4 vCPUs, summing to 4.5 min.", "Together these used 70 vCPU-minutes."]}}